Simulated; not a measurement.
{"formula": "EuGa3(BO3)4", "space_group": "C2", "property": "electric field gradients and quadrupole couplings", "method": {"name": "r²SCAN", "program": "dft", "known_error": "In our tests on 74 crystals, none a known magnet or with a U, 83 quadrupole couplings lay typically 10% from the measured ones, but small ones can be far off, and in four salts with nearly degenerate d orbitals Fe's Mössbauer splittings were mostly 1.6 to 3 times too large."}, "notes": ["The gradients are for atoms at rest. Vzz is the tensor's principal value of largest size. A coupling is the size of eQVzz/h, for the isotope's tabulated quadrupole moment Q (Stone, IAEA, INDC(NDS)-0833, 2021). A site's number counts its element's sites in the structure's order.", "Spin–orbit coupling is left out, which can move the gradients at and beside Eu. In our tests it moved some heavy elements' by next to nothing, and Bi's in Bi₂Se₃ by over half.", "The gradients are those of the magnetic state, whose order, uneven filling of the orbitals or slight distortion can give a site a gradient or an asymmetry that the structure's symmetry forbids. Where it makes a site's atoms differ, the largest is given. An NQR line leaves out the hyperfine field of that order, which would split it.", "The remaining notes are on the crystal's structure and ground state.", "r²SCAN puts Eu's filled 4f levels too high, which narrows the gap of a compound of divalent Eu or closes it, and its volume can be 5% too small. It also binds trivalent Eu too weakly, by about 0.6 eV for each Eu atom beyond its usual error, in our test against measurement.", "Beside the open 4f shell of trivalent Ce, Eu or Yb, the gap in r²SCAN usually opens at the 4f levels, and was 4 to 8 times too narrow in our tests on five oxides.", "r²SCAN can choose the wrong magnetic order, or give one to a crystal that really has none."], "caution": "Some of these results are doubtful; see the notes after them.", "values": {"sites": {"Eu": {"Vzz_1e21_V_per_m2": null}, "Ga1": {"Vzz_1e21_V_per_m2": 2.02, "asymmetry": 0.28, "Vzz_axis": "along c", "isotope": "69Ga", "quadrupole_coupling_size_MHz": 8.35, "highest_NQR_line_MHz": 4.23}, "Ga2": {"Vzz_1e21_V_per_m2": -2.4, "asymmetry": 0.8, "Vzz_axis": "at 23° to its shortest bond (to O)", "isotope": "69Ga", "quadrupole_coupling_size_MHz": 9.92, "highest_NQR_line_MHz": 5.46}, "B1": {"Vzz_1e21_V_per_m2": 2.78, "asymmetry": 0.08, "isotope": "11B", "quadrupole_coupling_size_MHz": 2.72, "highest_NQR_line_MHz": 1.36}, "B2": {"Vzz_1e21_V_per_m2": 2.86, "asymmetry": 0.01, "isotope": "11B", "quadrupole_coupling_size_MHz": 2.81, "highest_NQR_line_MHz": 1.4}, "B3": {"Vzz_1e21_V_per_m2": 2.75, "asymmetry": 0.11, "isotope": "11B", "quadrupole_coupling_size_MHz": 2.69, "highest_NQR_line_MHz": 1.35}, "O1": {"Vzz_1e21_V_per_m2": -8.7, "asymmetry": 0.41, "isotope": "17O", "quadrupole_coupling_size_MHz": 5.38, "highest_NQR_line_MHz": 1.57}, "O2": {"Vzz_1e21_V_per_m2": -7.01, "asymmetry": 0.49, "isotope": "17O", "quadrupole_coupling_size_MHz": 4.34, "highest_NQR_line_MHz": 1.25}, "O3": {"Vzz_1e21_V_per_m2": -9.9, "asymmetry": 0.38, "isotope": "17O", "quadrupole_coupling_size_MHz": 6.13, "highest_NQR_line_MHz": 1.79}, "O4": {"Vzz_1e21_V_per_m2": -7.33, "asymmetry": 0.94, "isotope": "17O", "quadrupole_coupling_size_MHz": 4.54, "highest_NQR_line_MHz": 1.21}, "O5": {"Vzz_1e21_V_per_m2": -6.74, "asymmetry": 0.95, "isotope": "17O", "quadrupole_coupling_size_MHz": 4.17, "highest_NQR_line_MHz": 1.11}, "O6": {"Vzz_1e21_V_per_m2": -5.87, "asymmetry": 0.81, "isotope": "17O", "quadrupole_coupling_size_MHz": 3.64, "highest_NQR_line_MHz": 0.992}, "O7": {"Vzz_1e21_V_per_m2": -7.28, "asymmetry": 0.86, "isotope": "17O", "quadrupole_coupling_size_MHz": 4.51, "highest_NQR_line_MHz": 1.22}}}, "structure": {"cell": {"a": 7.503, "b": 9.337, "c": 6.061, "beta": 114.05}, "sites": [["Eu", "2a", 0, 0, 0], ["Ga", "2a", 0, 0.4187, 0], ["Ga", "4c", 0.2193, 0.7529, 0.5396], ["B", "2b", 0, 0.0302, 0.5], ["B", "2b", 0, 0.472, 0.5], ["B", "4c", 0.2192, 0.6996, 0.0547], ["O", "2b", 0, 0.6198, 0.5], ["O", "2b", 0, 0.8827, 0.5], ["O", "4c", 0.0724, 0.3994, 0.3555], ["O", "4c", 0.0996, 0.0973, 0.3859], ["O", "4c", 0.1691, 0.7841, 0.204], ["O", "4c", 0.1961, 0.2598, 0.0885], ["O", "4c", 0.2052, 0.553, 0.0427]], "relaxed_in": "r²SCAN", "starting_structure": "a calculated one from the Materials Project"}, "ground_state": {"method": "r²SCAN", "program": "dft", "energy_above_hull_meV_per_atom": 7, "magnetic_order": "ferromagnetic", "kind_of_order_is_decided_in_this_method": false}, "notes_on_the_results": {"notes": ["In 10²¹ V/m², Vzz comes out as −11.0 (asymmetry 0.17) at Eu. That isn't given as a value, since the f shell isn't half full, and this calculation can't be relied on for which of its orbitals are filled.", "By Löwdin's projections, Ga1's p orbital along the axis of Vzz holds 0.40 electrons, and the two across it 0.42 each on average; Ga2's p orbital along the axis of Vzz holds 0.42 electrons, and the two across it 0.40 each on average. These counts move charge from anions to cations, so they compare only between sites with like neighbours, and to about 0.03 electron. In our tests an imbalance of under 0.2 electron followed the gradient poorly.", "Where the asymmetry is near 1, Vzz's sign and axis say little.", "The remaining notes are on the crystal's structure and ground state.", "The crystal's relaxation began in space group R32 with 20 atoms in the primitive cell, and didn't keep that symmetry.", "Its Eu has a moment of about 6 μB, which marks it as trivalent, or nearly so. The real trivalent ion has no moment in its ground state, since its orbital moment, which is left out here, cancels its spin. r²SCAN also puts its one empty majority-spin 4f level at or just above the Fermi level, which closes any real gap or makes it far too narrow.", "The magnetic order is undecided, since the lowest states are too close to rank with confidence."]}, "run_times": {"this_property": ["r²SCAN single point with electric field gradients (20 atoms, 192 k-points, spin-polarised): 36 s on 16 vCPUs (AMD EPYC).", "r²SCAN single point (20 atoms, 192 k-points, spin-polarised): 1.8 min on 16 vCPUs (Intel Xeon).", "Together these used 38 vCPU-minutes."]}}